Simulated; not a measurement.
{"formula": "TiFeCoNi", "space_group": "Pmmm", "property": "magnetic ground state among collinear orders", "method": {"name": "r²SCAN", "program": "dft", "known_error": "On metals of V to Ni other than oxides and halides in our tests, it told rightly whether a magnet has a net moment or is an antiferromagnet in 82 of 96, made strong magnets' net moments 14% too large on average, and gave moments to 13 of 22 that have no magnetic order. Its competing phases and elements may have used any of our builds. Put on one zero, their energies agreed within 0.13 meV per atom in nine of ten, but about one magnetic run in fifty ended in another state."}, "notes": ["The moments are spins alone, and a site's is that within a sphere whose radius is about 0.4 of its atom's shortest bond.", "Moments that are too large can reverse the polarisation's sign, as they do in iron.", "r²SCAN puts the magnetic metals Cr, Fe and Co too low in energy beside many of their compounds, so one that has been made can seem unstable, most of all where that element is among its competing phases.", "In our tests r²SCAN made most magnetic metals' net moments too large, a few by over half. A weak moment can be several times too large, and even a large one may not be real."], "caution": "Some of these results are doubtful; see the notes after them.", "structure": {"cell": {"a": 3.471, "b": 3.721, "c": 3.68}, "sites": [["Ti", "1a", 0, 0, 0], ["Fe", "1g", 0, 0.5, 0.5], ["Co", "1f", 0.5, 0.5, 0], ["Ni", "1d", 0.5, 0, 0.5]], "relaxed_in": "r²SCAN", "starting_structure": "a calculated one from the Alexandria database"}, "values": {"magnetic_order": "ferrimagnetic", "kind_of_order_is_decided_in_this_method": true, "net_moment_μB_per_formula_unit": 2.81, "magnetisation_T": 0.69, "site_moments_μB": {"Ti": -0.65, "Fe": 2.5, "Co": 1.32, "Ni": 0.12}, "spin_polarisation_at_fermi_level_percent": -88, "list_of_orders": [{"order": "parallel spins on Fe and Co with Ti opposed", "energy_meV_per_magnetic_atom": 0}, {"order": "spins opposed in none of the Co–Fe pairs at 2.53 Å, none of the Fe–Fe pairs at 3.47 Å and all at 3.73 Å", "energy_meV_per_magnetic_atom": 113}, {"order": "spins opposed in half of the Co–Fe pairs at 2.53 Å, none of the Fe–Fe pairs at 3.47 Å and none at 3.73 Å (1.0 μB on Co)", "energy_meV_per_magnetic_atom": 155}]}, "ground_state": {"method": "r²SCAN", "program": "dft", "energy_above_hull_meV_per_atom": 108}, "notes_on_the_results": {"notes": ["By their coarse meshes of k-points, the list's energies can be several meV off.", "The polarisation is averaged over about 0.1 eV, and is negative since it favours the minority spin.", "This is the lowest state found from 12 collinear starts. The list's distances and energies, per Fe or Co atom, are from rougher runs with fewer k-points, on the structure relaxed from parallel spins. With the two compared states relaxed and with the full k-points, the best other state whose large spins aren't parallel lies 107 meV per Fe or Co atom higher. The list leaves out further states, from +173 up."]}}